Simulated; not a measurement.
{"formula": "BiMgSc2O6", "space_group": "R3", "property": "refractive index and optical absorption", "method": {"name": "r²SCAN by independent particles, moved to HSE06's gap, without excitons, local fields, phonons or spin–orbit coupling", "program": "dft", "known_error": "We have no test on magnets, and in our tests on 54 other crystals with direct gaps over 1.2 eV, it missed the refractive index measured below the gap by 3% on average."}, "notes": ["The onsets share the error of HSE06's gap. We have no test on such magnets, and in our tests on 44 magnetic insulators of 3d metals HSE06 missed the measured gap by 0.7 eV on average.", "The remaining notes are on the crystal's structure and ground state.", "r²SCAN can choose the wrong magnetic order, or give one to a crystal that really has none."], "caution": "Some of these results are doubtful; see the notes after them.", "values": {"refractive_index_at_long_wavelengths": 2.35, "electronic_permittivity": 5.52, "refractive_index_at_589_nm": 2.32, "refractive_index_at_589_nm_by_polarisation": {"across c": 2.43, "along c": 2.07}, "birefringence_at_long_wavelengths": 0.071, "birefringence_at_589_nm": 0.36, "abbe_number": null, "onset_of_direct_absorption_at_1_per_μm_eV": 1.34, "onset_above_band_gap_eV": 0.07, "onset_of_direct_absorption_at_10_per_μm_eV": 1.34, "direct_absorption_at_589_nm_per_μm": 0, "efficiency_of_an_ideal_solar_cell_0.5_μm_thick_by_direct_absorption_percent": 10.7}, "structure": {"cell": {"a": 5.435, "c": 14.383}, "sites": [["Bi", "3a", 0, 0, 0], ["Mg", "3a", 0, 0, 0.4944], ["Sc", "3a", 0, 0, 0.2809], ["Sc", "3a", 0, 0, 0.7875], ["O", "9b", 0.008, 0.7019, 0.8868], ["O", "9b", 0.0313, 0.395, 0.055]], "relaxed_in": "r²SCAN", "starting_structure": "a calculated one from the Alexandria database"}, "ground_state": {"method": "r²SCAN", "program": "dft", "energy_above_hull_meV_per_atom": 98, "magnetic_order": "antiferromagnetic"}, "notes_on_the_results": {"notes": ["Every transition is moved up by 0.73 eV, which makes the least direct gap 1.34 eV, as in HSE06. The band gap in HSE06 is 1.27 eV, and without phonons nothing is absorbed between the two.", "The transition across r²SCAN's least direct gap is weak: its Kane energy 2|p|²/m is 0.02 eV, as a mean over polarisations (0.02 across c and 0.00 along c). No transition at that point up to 3.0 eV higher has a mean Kane energy of 1 eV. But absorption is strong just above that gap, so the transition across the least direct gap doesn't describe the edge.", "Up to 8 eV, the mean ε₂, smoothed by 0.1 eV, has peaks of 4.1 at 2.9 eV, 1.8 at 5.1 eV, 2.3 at 5.8 eV and 6.6 at 7.2 eV.", "The mean index rises by 0.3952 from 656 to 486 nm, for an Abbe number of 3.3, which doesn't count, since the crystal absorbs at or near those wavelengths.", "Sunlight (AM1.5G) offers 36.6 mA/cm² above the band gap of 1.27 eV, of which a film 500 nm thick on a mirror, with no reflection at its front, absorbs 12.3 by direct transitions. With only the radiative loss of a perfect absorber with that gap, a film's efficiency would be 10.7%. That is as uncertain as the absorption near the edge.", "The shift exceeds the gap that it corrects, so the strength of the absorption near the edge is uncertain. Where that absorption is strong, the index is uncertain too, even at long wavelengths. In a magnet one shift for all transitions is crude, and those within an ion's own shell, which colour many such crystals, are missing. If p, d or f levels of Bi form a band edge, spin–orbit coupling mixes them, which can brighten a weak or forbidden transition, though not one that parity forbids.", "The remaining notes are on the crystal's structure and ground state.", "Where a spin is spread over several atoms, as here, the gap in r²SCAN was typically about half of HSE06's in our tests.", "By the formula's charges, its Bi has a partly filled s shell, so in the real crystal those ions may split into two valences, and have no moments. In our tests the lowest forms of BaBiO₃, SrBiO₃ and BiO₂ had two Bi sites and no moments."]}, "run_times": {"this_property": ["HSE06 single point with band energies (20 atoms, 32 k-points, bands at 4 k-points, spin-polarised): 75 s on 16 vCPUs (AMD EPYC).", "r²SCAN single point with independent-particle optics (20 atoms, 400 k-points, 159 bands, k·p interpolation between the k-points, spin-polarised): 1.7 min on 16 vCPUs (AMD EPYC).", "r²SCAN single point with independent-particle optics (20 atoms, 400 k-points, 1 k-point for the optics, 46 empty bands, spin-polarised): 67 s on 16 vCPUs (AMD EPYC).", "Together these used 66 vCPU-minutes."]}}